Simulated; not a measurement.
{"subject": "Diffusion of one Mo adatom on Co(0001) with Ag in a quarter of its top layer", "series": ["Adatoms on Co(0001) with Ag in a quarter of its top layer, in which the adatom changes", "Mo adatoms on Co(0001), with a solute in a quarter of its top layer, in which the solute changes"], "substrate": "The cell has Ag₄Co₆₀ and one adatom, in 10.06 × 10.06 Å at 60°, and is 22.0 Å high. It was cut from the hcp crystal (a = 2.516 Å in RPBE, and r²SCAN+rVV10's c/a of 1.626), with close-packed rows along x, and its lowest 32 atoms are held. The added element's arrangement is a chosen model, p(2×2), and wasn't compared with others, such as mixed, clustered or misfitted ones. In RPBE the slab's moments of over 0.3 μB are all parallel. The clean slab was relaxed in each semilocal method, also from one random shake, which found nothing lower by over 0.02 eV. No other reconstruction was tried, whatever the real face does.", "method": {"RPBE": "Plane-wave PAW in the DFT code, with a cutoff of 420 eV (the middle of a smooth one), 3 × 3 k-points centred on Γ, Gaussian smearing of 0.15 eV extrapolated to zero, and a dipole correction. Spin is collinear, with a free moment. Each site and saddle is converged to 0.03 eV/Å on DFT's own forces, and each saddle's DFT curvature along its path is negative or nearly zero, unless a doubt says otherwise. Forces had an SCF tolerance of 1e-6 eV an atom, which is looser than the default. Each energy had the default, and the program's search for lower electronic states. In a magnetic slab that search keeps the order of the slab's moments.", "r²SCAN+rVV10": "Converged in the same way at its own lattice constant (-2.1%), with a cutoff of 510 eV. Its points began at RPBE's, and it had no search of its own for other sites or paths.", "search": "The learned potential PET-OMat-S v1.0.0, corrected to this case's 26 RPBE points, proposed the structures. From 9 unlike places it found 2 sites and traced 1 path between sites, and 5 exchanges with one surface atom, of which DFT followed the lowest if it came within about 0.6 eV of the hops. Every energy here is DFT's, but which sites a saddle joins, and the stability of each point in other directions, rest on that corrected potential.", "left_out": "The energies have no zero-point or thermal part, and no spin–orbit coupling. The cell is neutral, and the surface has no defects but those named."}, "known_errors": ["No measurement on a strained, capped, alloyed or partly covered metal was compared. Against 87 measured barriers on flat faces, mostly of metals, r²SCAN+rVV10's median error is 26% (0.08 eV), more often too high than too low, which misses our mark of 20%. Between cases that share an adatom or a substrate and differ by over 0.1 eV, it has the right order in 169 of 186 pairs, with a mean error of 47% of the mean difference. The measurements have errors too, and those of different laboratories sometimes differ severalfold. On the 67 that all three have, the median errors are 25% in r²SCAN+rVV10, 26% in PBEsol and 19% in RPBE.", "Against 26 measured adsorption energies of metal atoms, nearly all on metals, r²SCAN+rVV10's median error is 26% (0.53 eV; always guessing the measured median gives 15%), and it binds too strongly in 21. That misses our mark of 10%.", "A harder search from other starts, begun on another potential, was made for 24 random cases of this sort. It changed none of 31 barriers by over 0.03 eV, and 2 more had a value in only one of the searches. Rearranged structures are only met by chance, and it met one over 0.1 eV below the usual search's lowest in 1 of those cases. In one its lowest site was 1.6 eV (20%) higher.", "In 15 random cases on flat metals, two more layers with a finer k-mesh and more vacuum changed barriers by a mean of 0.01 eV (2% of their mean size) and at most 0.03 eV, and adsorption energies by a mean of 0.04 eV (1% or less of their mean size) and at most 0.14 eV. In 1 case the larger cell gave no barrier. In one more the two cells' lowest sites were unlike structures, 2.8 eV apart.", "In 11 random cases on flat metals, a wider cell changed barriers by a mean of 0.01 eV (3% of their mean size) and at most 0.07 eV, and adsorption energies by a mean of 0.04 eV (1% of their mean size) and at most 0.11 eV. In one more the two cells' lowest sites were unlike structures, 1.1 eV apart."], "meanings": "An adsorption energy is from the clean slab and the free atom, and is negative where the atom binds. A barrier for hopping is the highest saddle on the lowest route that was found from the adatom's lowest site to a copy of it, less that site's energy. A structure counts as rearranged, and not as a site, if an atom of the slab has left its place, or if the adatom lies over 2 Å below where it would touch the slab from above (by covalent radii). In an exchange the adatom takes a surface atom's place, and that atom becomes the adatom. Its barrier also counts from the lowest site.", "energies_eV": {"barrier for hopping, in the easiest direction": {"RPBE": 1.223, "r²SCAN+rVV10": 0.733}, "barrier for exchange with a surface atom": {"RPBE": 1.237}, "adsorption energy": {"RPBE": -3.715, "r²SCAN+rVV10": -3.632}, "energy after an exchange, from the adatom's lowest site": {"RPBE": -1.744}}, "not_found": ["The barrier for exchange with a surface atom isn't given in r²SCAN+rVV10, as it repeated only the leading method's exchange, though another is lower in it."], "rates_per_second": {"about": "At 25, 100, 250 and 400 °C, for crossing one copy of that saddle from the site that its barrier counts from, by transition-state theory with no tunnelling or recrossing. Every method takes RPBE's prefactors, which treat the adatom alone, on a held slab, as a quantum harmonic oscillator. The prefactors haven't been checked against measurements, and an error of 0.1 eV in a barrier changes a rate 49-fold at 25 °C and 5.6-fold at 400 °C.", "hopping, in the easiest direction": {"prefactor": "7.0e12, 6.9e12, 6.8e12, 6.8e12 (from vibrations of 3.6, 3.6 and 5.8 THz at the site, and 2.9 and 3.7 THz across the saddle)", "RPBE": "1.5e-8, 2.1e-4, 1.1e1, 4.7e3", "r²SCAN+rVV10": "2.9e0, 8.7e2, 5.9e5, 2.2e7"}, "exchange with a surface atom": {"prefactor": "7.0e12, 6.9e12, 6.8e12, 6.8e12 (assumed to be that for hopping in the easiest direction, so these rates may be tenfold off or more)", "RPBE": "8.6e-9, 1.4e-4, 8.3e0, 3.7e3"}}, "routes_in_RPBE": {"barrier for hopping, in the easiest direction": "Routes of this height span the whole plane. On the corrected potential one of them has 2 moves, of 2.9 and 2.9 Å, and advances by (-5.0, 0.0) Å.", "barrier for exchange with a surface atom": "On the corrected potential the Ag atom that is pushed out ends 5.0 Å from where the adatom was."}, "sites_and_saddles_in_RPBE": {"lowest site": {"place": "an hcp hollow (above an atom of the second layer)", "nearest_neighbours_A": "3 Co at 2.27", "height_over_the_clean_slab's_outermost_atom_A": 0.92, "most_displaced_atom_of_the_slab": "Ag, by 0.16 Å", "adatom's_Bader_charge_e": 0.36, "adatom's_Hirshfeld_moment_muB_along_the_top_layer's": -0.94, "change_in_the_work_function_eV": -0.6, "atoms_around_the_adatom_A": "Mo 0.00 0.00 0.00; Co -1.32 -0.76 -1.68; Co 0.00 1.53 -1.68; Co 1.32 -0.76 -1.68; Ag -2.51 1.45 -0.78; Ag 0.00 -2.90 -0.79; Ag 2.51 1.45 -0.79; Co 0.00 0.00 -3.67; Co -3.76 -0.70 -1.73; Co -1.28 3.61 -1.73; Co -2.49 -2.91 -1.73; Co 1.28 3.61 -1.73; Co 2.49 -2.91 -1.73; Co 3.76 -0.70 -1.73"}, "saddle of the hop": {"energy_over_the_lowest_site_eV": 1.223, "place": "the site atop an atom", "nearest_neighbours_A": "1 Co at 2.23, 2 Ag at 2.85", "height_over_the_clean_slab's_outermost_atom_A": 1.26, "most_displaced_atom_of_the_slab": "Co, by 0.16 Å", "adatom's_Bader_charge_e": 0.41, "adatom's_Hirshfeld_moment_muB_along_the_top_layer's": -3.19, "change_in_the_work_function_eV": -0.64, "adatom's_rough_share_of_the_motion_along_the_path": 0.94, "atoms_around_the_adatom_A": "Mo 0.00 0.00 0.00; Co 0.00 0.00 -2.23; Ag -2.56 0.00 -1.25; Ag 2.57 0.00 -1.24; Co -1.26 2.16 -2.02; Co -1.26 -2.17 -2.01; Co 1.27 2.16 -2.02; Co 1.27 -2.17 -2.01"}, "saddle of the exchange": {"energy_over_the_lowest_site_eV": 1.237, "nearest_neighbours_A": "2 Co at 2.18, 1 Ag at 2.77", "height_over_the_clean_slab's_outermost_atom_A": 0.81, "most_displaced_atom_of_the_slab": "Ag, by 1.69 Å, with its neighbours 2 Co at 2.64, 1 Mo at 2.77 Å", "adatom's_Bader_charge_e": 0.47, "adatom's_Hirshfeld_moment_muB_along_the_top_layer's": -1.56, "change_in_the_work_function_eV": -0.58, "adatom's_rough_share_of_the_motion_along_the_path": 0.59, "atoms_around_the_adatom_A": "Mo 0.00 0.00 0.00; Co 1.32 0.60 -1.63; Co -1.32 0.60 -1.63; Ag 0.00 -2.73 0.45; Co 0.00 2.77 -1.56; Co 2.34 -1.62 -1.54; Co -2.35 -1.62 -1.54; Ag 2.50 2.76 -0.59; Ag -2.51 2.75 -0.60; Co 0.00 1.31 -3.60; Co 1.24 -0.88 -3.55; Co -1.24 -0.88 -3.55; Co 3.72 0.61 -1.61; Co -3.73 0.61 -1.61"}, "end of the exchange": {"energy_over_the_lowest_site_eV": -1.744, "nearest_neighbours_A": "2 Co at 2.49, 1 Co at 2.50, 4 Co at 2.53, 2 Co at 2.56", "height_over_the_clean_slab's_outermost_atom_A": -0.73, "most_displaced_atom_of_the_slab": "Ag, by 3.22 Å, with its neighbours 2 Co at 2.67, 1 Co at 2.70, 2 Ag at 3.17 Å", "place": "in the place of the atom that it pushed out", "adatom's_Bader_charge_e": 0.49, "adatom's_Hirshfeld_moment_muB_along_the_top_layer's": -0.87, "change_in_the_work_function_eV": -0.41, "atoms_around_the_adatom_A": "Mo 0.00 0.00 0.00; Co 0.02 -1.46 -2.02; Co -1.25 0.74 -2.02; Co 1.29 0.75 -2.01; Co -1.24 -2.20 -0.05; Co -2.53 0.02 -0.05; Co 1.29 -2.17 -0.05; Co -1.24 2.21 -0.05; Co 2.56 0.01 -0.03; Co 1.29 2.22 -0.03; Co -2.49 -1.44 -2.03; Co 2.53 -1.43 -2.02; Co 0.02 2.91 -2.02; Ag -2.46 -1.42 2.19; Co 0.02 0.01 -4.07"}, "other site 1": {"energy_over_the_lowest_site_eV": 0.229, "place": "an fcc hollow (above no atom of the second layer)", "nearest_neighbours_A": "3 Co at 2.30", "height_over_the_clean_slab's_outermost_atom_A": 1.01, "most_displaced_atom_of_the_slab": "Ag, by 0.15 Å", "adatom's_Bader_charge_e": 0.35, "adatom's_Hirshfeld_moment_muB_along_the_top_layer's": -0.79, "change_in_the_work_function_eV": -0.62, "atoms_around_the_adatom_A": "Mo 0.00 0.00 0.00; Co 0.00 -1.51 -1.74; Co -1.31 0.76 -1.74; Co 1.31 0.75 -1.74; Ag -2.51 -1.45 -0.86; Ag 0.00 2.90 -0.86; Ag 2.51 -1.45 -0.86; Co -1.28 -0.74 -3.73; Co 0.00 1.48 -3.73; Co 1.28 -0.74 -3.73"}}, "clean_surface": {"work_function_eV": {"RPBE": 4.64, "r²SCAN+rVV10": 4.97}, "top_layer's_d_band_centre_from_the_Fermi_level_eV": {"RPBE": {"Ag": -4.03}}, "largest_Hirshfeld_moment_of_an_atom_muB": {"RPBE": 1.77, "r²SCAN+rVV10": 1.92}}, "free_atom": {"moment_muB": {"RPBE": 6.0, "r²SCAN+rVV10": 6.0}}, "run_times": ["r²SCAN+rVV10 relaxation of a bulk metal in the DFT code (2 atoms): 14 s on 8 vCPUs (AMD EPYC).", "r²SCAN+rVV10 relaxation of a clean slab (64 atoms): 391 s on 16 vCPUs (AMD EPYC).", "RPBE relaxation of a bulk metal in the DFT code (2 atoms): 13 s on 8 vCPUs (AMD EPYC).", "RPBE relaxation of a clean slab, 2 runs (64 atoms): 52 to 230 s each on 16 vCPUs (AMD EPYC).", "search for sites and paths on the learned potential PET-OMat-S v1.0.0 (65 atoms): 164 s on 8 vCPUs (AMD EPYC).", "RPBE single points that steer the search in the DFT code, 6 runs (65 atoms): 242 to 725 s each on 16 vCPUs (AMD EPYC, Intel Xeon).", "search for sites and paths on the learned potential PET-OMat-S v1.0.0, corrected to the DFT points so far, 6 runs (65 atoms): 155 to 300 s each on 8 vCPUs (AMD EPYC, Intel Xeon).", "RPBE points that settle a minimum, and its search for lower states, in the DFT code, 3 runs (65 atoms): 307 to 567 s each on 16 vCPUs (AMD EPYC, AMD EPYC 9755).", "RPBE points that settle a saddle, and its search for lower states, in the DFT code, 2 runs (65 atoms): 639 to 888 s each on 16 vCPUs (AMD EPYC, Intel Xeon).", "RPBE single point of a clean slab, with the search for lower states, in the DFT code (64 atoms): 365 s on 16 vCPUs (AMD EPYC 9755).", "RPBE states of a free atom in the DFT code (1 atoms): 9 s on 8 vCPUs (AMD EPYC).", "RPBE single points for the adatom's vibrations in the DFT code, 2 runs (65 atoms): 384 to 536 s each on 16 vCPUs (AMD EPYC, AMD EPYC 9755).", "r²SCAN+rVV10 single point of a clean slab, with the search for lower states, in the DFT code (64 atoms): 960 s on 16 vCPUs (Intel Xeon).", "r²SCAN+rVV10 states of a free atom in the DFT code (1 atoms): 32 s on 8 vCPUs (AMD EPYC).", "r²SCAN+rVV10 points that settle a minimum, and its search for lower states, in the DFT code, 2 runs (65 atoms): 660 to 943 s each on 16 vCPUs (AMD EPYC).", "r²SCAN+rVV10 points that settle a saddle, and its search for lower states, in the DFT code, 2 runs (65 atoms): 1,289 to 1,452 s each on 16 vCPUs (AMD EPYC, Intel Xeon 6975P-C).", "RPBE points that settle a saddle, and its search for lower states, in the DFT code (65 atoms): 39 s on one H100.", "r²SCAN+rVV10 points that settle a saddle, and its search for lower states, in the DFT code (65 atoms): 64 s on one H100."]}